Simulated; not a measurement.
{"formula": "CuInTe2", "space_group": "I-42d", "property": "doping limits", "method": {"name": "r²SCAN+rVV10 supercells of the charged native defects, at one k-point, corrected for their size, and set against HSE06's band edges", "program": "VASP 6.6.1, with our DFT code for the band edges and the permittivity, and pydefect 0.10.1 for the correction", "known_error": "Where two crystals' limits differed by 0.75 eV or more, the one with the lower value had reached the higher measured carrier density in 26 of 26 p-type pairs, mostly against three oxides, and 36 of 47 n-type ones, and in wide gaps the limits can be too hopeful by 0.7 eV or more."}, "notes": ["A limit is the Fermi level at which the first of these native defects costs nothing, and says nothing of whether a dopant dissolves or is shallow.", "The remaining notes are on the crystal's structure and ground state.", "The ground state's two gaps alone don't show whether spin–orbit coupling has inverted the bands.", "r²SCAN+rVV10 puts Cu's and Ag's filled d levels too high, so such a compound's gap is typically 0.6 to 1.1 eV too narrow, and can close.", "With spin–orbit coupling a gap in r²SCAN+rVV10 is usually too narrow, unless the bands are inverted, so it needn't be nearer the real one than the gap without."], "structure": {"cell": {"a": 6.197, "c": 12.416}, "sites": [["Cu", "4a", 0, 0, 0], ["In", "4b", 0, 0, 0.5], ["Te", "8d", 0.2157, 0.25, 0.125]], "relaxed_in": "r²SCAN+rVV10", "starting_structure": "a measured one from the Crystallography Open Database"}, "values": {"host_band_gap_eV": 1.02, "p_type_limit_above_valence_band_eV": -0.34, "n_type_limit_below_conduction_band_eV": 0.38, "growth_for_these_limits": "the best for each doping"}, "ground_state": {"method": "r²SCAN+rVV10", "program": "our DFT code", "energy_above_hull_meV_per_atom": 0, "magnetic_order": "none"}, "notes_on_the_results": {"notes": ["The limits are from vacancies of Cu, In and Te; interstitial Cu, In and Te; the antisites Te on Cu, Te on In, Cu on Te, In on Te, In on Cu and Cu on In. Net charges are in brackets, with any spin. With its electrons paired, each is taken at its usual charges, or, if it has none, at growing charges of both signs, up to one that is too great for it, and beyond 4 only as far as its ions' full charges lead. Unpaired electrons are tried where one of those states has a level for them. A listed state needn't be the defect's stable one anywhere in the gap, and at a high charge may include carriers that the host traps beside it. The supercell has 48 atoms, and its images lie 11.6 Å apart. There, at one mean-value k-point, away from Γ, VASP relaxed 54 defect structures with PBEsol, and then, with r²SCAN+rVV10, each defect's best at each charge that it held. A relaxation stops, often at its first step in the second functional, once it is predicted to gain under 4 meV more in the first or 8 meV in the second, and that gain is counted. One that runs out of steps may have up to 50 meV left. The size correction (after Kumagai and Oba) uses a static permittivity of 12.0 to 12.4 by axis, from our DFT code's perturbation theory with r²SCAN. That functional gives this crystal a direct gap of only 0.48 eV, so the permittivity is a rough one, from a coarse k-mesh that avoids the points of high symmetry.", "Aligned by the mean electrostatic potential, HSE06's valence-band top lies 0.39 eV below r²SCAN+rVV10's, and its conduction-band bottom 0.16 eV above r²SCAN+rVV10's, whose gap is 0.47 eV with the supercell's settings. These values leave out spin–orbit coupling, which narrows the ground state's gap by 0.18 eV. The chemical potentials are bounded by the crystal's competing phases, calculated in our DFT code with r²SCAN+rVV10 at 0 K. Any lower form of its own formula is ignored.", "p-type limit: −0.34 eV, counted from the valence-band top into the gap, and so inside the band. Only with the Fermi level there would In on Cu (2+) cost nothing. This is in the growth that favours p-type doping most, with chemical potentials, counted from the elements at 0 K, of −0.14 eV for Cu, −1.19 eV for In and 0.00 eV for Te, in equilibrium with elemental Te and solid Cu₅Te₄ from our own calculations. The limit depends on how stable solid Cu₅Te₄ really is, for which only a predicted structure was used.", "In that growth, with the Fermi level at the valence-band top, the formation energies, in the order in which the donors would pin it, are 0.68 eV for In on Cu (2+), 2.46 eV for Te on Cu (3+), 0.83 eV for interstitial Cu (+), 2.72 eV for interstitial In (3+), 0.94 eV for Te on In (+), 2.46 eV for interstitial In (2+, spin 1/2), 2.72 eV for the Te vacancy (2+), 5.01 eV for In on Te (3+), 1.67 eV for Te on Cu (+), 1.75 eV for In on Cu (+, spin 1/2), 4.15 eV for In on Te (2+, spin 1/2), 2.78 eV for Cu on Te (+), 2.98 eV for interstitial In (+) and 3.55 eV for In on Te (+). Where a defect costs more at a greater charge, by these energies it never takes that charge with the Fermi level in the gap. In on Cu (2+) has 4 Te at 2.78 Å, where Cu had 4 Te at 2.57 Å.", "n-type limit: 0.38 eV, counted from the conduction-band bottom into the gap. With the Fermi level there, the Cu vacancy (−) costs nothing. This is in the growth that favours n-type doping most, with chemical potentials, counted from the elements at 0 K, of 0.00 eV for Cu, −0.99 eV for In and −0.17 eV for Te, in equilibrium with elemental Cu and solid Cu₅Te₄ from our own calculations.", "In that growth, with the Fermi level at the conduction-band bottom, the formation energies, in the order in which the acceptors would pin it, are −0.38 eV for the Cu vacancy (−), −0.69 eV for Cu on In (2−), −0.32 eV for Cu on In (−, spin 1/2), 0.05 eV for the In vacancy (3−), 0.16 eV for the In vacancy (2−, spin 1/2), 2.65 eV for Cu on Te (3−), 3.66 eV for Cu on Te (4−, spin 1/2), 1.83 eV for the Te vacancy (2−), 3.95 eV for In on Te (3−), 3.04 eV for In on Te (2−, spin 1/2), 1.86 eV for the Te vacancy (−, spin 1/2), 3.88 eV for interstitial Te (2−), 2.35 eV for Cu on Te (−), 2.51 eV for In on Te (−) and 3.48 eV for interstitial Te (−, spin 1/2). Where a defect costs more at a greater charge, by these energies it never takes that charge with the Fermi level in the gap. For a lower form of interstitial Te (2−) there is only a rough estimate from PBEsol, by which it would pin the Fermi level later. Around the Cu vacancy (−), its 4 nearest Te (at first 2.57 Å away) move about 0.15 Å inwards.", "The Te vacancy (+), Te on Cu (2+), Te on In (3+), Te on In (2+), Cu on Te (3+), Cu on Te (2+), In on Te (5+) and In on Te (4+) are left out, since each doesn't hold that charge here, and takes electrons from the valence band or from distant atoms. Cu on Te (2−) is left out, since it doesn't hold that charge here, and gives electrons to the conduction band or to distant atoms. Whether a defect holds a charge was tested only in PBEsol or r²SCAN, so a state that is left out might be held with the Fermi level between r²SCAN's band edge and HSE06's. The p-type limit lies beyond r²SCAN's own band edge, so such a state could pin the Fermi level sooner. A hole or an electron in a wide orbital that is made of a band's own states is taken to move with that band's edge from r²SCAN to HSE06. The formation energies above include that change, which is 0.79 eV for In on Te (+), 1.57 eV for In on Te (3+), 1.18 eV for In on Te (2+, spin 1/2), 0.16 eV for In on Cu (+, spin 1/2), 0.16 eV for Cu on Te (4−, spin 1/2), 0.33 eV for In on Te (3−) and 0.16 eV for In on Te (2−, spin 1/2)."]}, "run_times": {"this_property": ["Our DFT code, r²SCAN single point, 2 runs (8 atoms): 7 s (36 k-points) and 10 s (144 k-points) on 4 vCPUs (AMD EPYC).", "Our DFT code, r²SCAN single point with band energies, 3 runs (8 atoms): from 9 s (75 k-points, bands at 4 k-points) to 18 s (5×5×5 k-mesh, bands at 61 k-points) on 4 vCPUs (AMD EPYC), summing to 38 s.", "Our DFT code, HSE06 single point with band energies (8 atoms, 75 k-points, bands at 1 k-point): 62 s on 16 vCPUs (AMD EPYC).", "Our DFT code, r²SCAN DFPT permittivity and Born charges with their ground state (8 atoms, 32 k-points): 6.4 min on 4 vCPUs (AMD EPYC).", "Our DFT code, r²SCAN DFPT Γ-point phonons with their ground state (8 atoms, 32 k-points): 18 min on 4 vCPUs (AMD EPYC).", "pydefect, finite-size charge corrections, 84 runs: 2 to 3 s each on 4 vCPUs (AMD EPYC), summing to 2.9 min.", "Its runs, timed or not, include those on the perfect crystal, and any on an element, but not those behind its hull of competing phases."]}}